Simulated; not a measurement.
{"formula": "MgFeF4", "space_group": "C2/c", "property": "effective masses", "method": {"name": "r²SCAN+U without spin–orbit coupling or phonons, as the bare bands' conductivity masses, averaged over each edge's carriers at 300 K", "program": "The DFT code and BoltzTraP2 26.3.1"}, "notes": ["A carrier's mass is the harmonic mean over directions.", "The distance to the next band is the least at one k-point, among the states within 0.1 eV of the edge.", "The moments are held in their order, which a real crystal may have lost at 300 K. Another order, even of nearly the same energy, can halve or double a heavy mass.", "Values are capped at 50 mₑ. A heavier mass is only rough, and the interpolation's noise can make it far too light.", "These masses can depend strongly on the U, and with the same U two codes differed by a quarter in one of our tests. Real carriers in such a crystal may hop as small polarons, which are left out.", "The remaining notes are on the crystal's structure and ground state.", "In our tests on five chlorides and bromides, the gap in r²SCAN with a U was up to 1.5 eV too narrow. We have tested no fluoride, whose gap may be several eV too narrow.", "r²SCAN+U can choose the wrong magnetic order, or give one to a crystal that really has none."], "caution": "Some of these results are doubtful; see the notes after them.", "values": {"electron_mass_mₑ": 1.7, "electron_masses_by_direction_mₑ": {"at 17° from [101]": 1.5, "along b": 1.8, "at 7° from [10−1]": 1.9}, "electron_density_of_states_mass_mₑ": 1.3, "effective_density_of_conduction_states_at_300_K_per_cm3": 3.8e+19, "distance_to_the_next_conduction_band_of_its_spin_eV": 0.18, "hole_mass_mₑ": "over 50", "hole_masses_by_direction_mₑ": {"at 21° from [101]": 47, "at 4° from [10−1]": "over 50", "along b": "over 50"}, "hole_density_of_states_mass_mₑ": 23, "effective_density_of_valence_states_at_300_K_per_cm3": 2.8e+21, "distance_to_the_next_valence_band_of_its_spin_eV": 0.0}, "structure": {"cell": {"a": 6.861, "b": 10.843, "c": 4.915, "beta": 132.74}, "sites": [["Mg", "4e", 0, 0.0867, 0.25], ["Fe", "4e", 0, 0.654, 0.25], ["F", "8f", 0.1842, 0.2032, 0.1834], ["F", "8f", 0.2337, 0.0432, 0.7853]], "relaxed_in": "r²SCAN+U (U = 2.5 eV on Fe)", "starting_structure": "a calculated one from the Alexandria database"}, "ground_state": {"method": "r²SCAN+U", "program": "dft", "energy_above_hull_meV_per_atom": 53, "magnetic_order": "antiferromagnetic", "kind_of_order_is_decided_in_this_method": false}, "notes_on_the_results": {"notes": ["Holes: 46.6 mₑ at 21° from [101], 81 at 4° from [10−1] and 82000 along b, with a harmonic mean of 89. Their density-of-states mass, with all bands and valleys, is 23.4 mₑ. At the edge's own wavevector, the next band of its spin lies 0.09 eV lower. Among the states within 0.1 eV of the edge, that vertical distance falls to zero.", "The magnetic cell is twice as large as the crystal's primitive cell. That folds the bands, so the next band can be the same one, brought from another wavevector.", "The remaining notes are on the crystal's structure and ground state.", "The magnetic order is undecided, since the lowest states are too close to rank with confidence."], "on_the_method": {"known_error": "We have no test on magnets or on bands as narrow as its holes', whose masses depend strongly on the functional and the U, and whose real carriers often hop as small polarons."}}, "run_times": {"this_property": ["r²SCAN+U single point with band energies, 5 runs (24 atoms, 144 k-points, spin-polarised): from 21 s (bands at 72 k-points) to 73 s (bands at 320 k-points) on 16 vCPUs (AMD EPYC), summing to 3.3 min.", "BoltzTraP2, band interpolation and Boltzmann transport (24 atoms, 10 bands, 176 irreducible k-points): 7 s on 4 vCPUs (AMD EPYC).", "Together these used 54 vCPU-minutes."]}}